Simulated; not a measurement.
{"formula": "SmPdGa", "space_group": "Pnma", "property": "optical response and colour of a metal", "method": {"name": "r²SCAN", "program": "our DFT code", "known_error": "In our tests on 21 metals, its reflectance near 633 nm missed the measured one by 4 percentage points in the median, but by 19 to 28 in copper, TiN and AuAl₂, and in an earlier test by 38 in VN."}, "notes": ["The spectrum is that of independent particles, without local fields or spin–orbit coupling. The free electrons' damping isn't calculated, but taken as 0.1 eV. The transitions between bands are smeared by 0.1 eV, and their lifetimes, which would smooth peaks and dips, are left out.", "A reflectance is a flat surface's at normal incidence, and the colour is that of its mirror reflection in daylight. They and ε are means over polarisations. The film is free-standing and has that mean ε, and the sunlight is AM1.5G. The sphere is far smaller than the wavelength, and a value for a range is a mean over photon energy.", "The 4f electrons of Sm are held in the core, so every transition from or to them is missing.", "The lowest plasmon is taken as the first energy at which ε₁ rises through zero with an ε₂ under 2, or under 5 if that zero is sharp. The strongest peak of energy loss can lie far higher. Over 8 eV ε₁ often grazes zero, so the plasmon can be many eV wide, and another zero could have counted. Its energy hasn't been tested against measurement.", "The remaining notes are on the crystal's structure and ground state.", "Sm is calculated as trivalent, with its 4f electrons held in the core, so their moment and levels are left out. Its PAW file is pslibrary's, regenerated with an added f projector that was set by agreement with VASP."], "caution": "The crystal's structure or ground state is in some doubt; see the notes after the results.", "values": {"unscreened_plasma_energy_of_free_electrons_eV": 3.46, "least_unscreened_plasma_energy_over_polarisations_eV": 2.86, "polarisation_of_plasmon_and_onset": "along b", "lowest_plasmon_eV": 13.25, "interband_onset_eV": null, "reflectance_percent": {"450 nm": 42, "550 nm": 51, "633 nm": 58, "650 nm": 59}, "permittivity_at_633_nm": {"ε1": -4.6, "ε2": 14}, "interband_ε2": {"0.5 eV": 85, "0.75 eV": 62, "1 eV": 45, "1.25 eV": 33, "1.5 eV": 20, "2 eV": 14, "3 eV": 9.5, "5 eV": 7.7}, "plasmonic_quality_−ε1/ε2_at_633_nm": 0.33, "colour_CIELAB": {"L*": 77, "a*": 4, "b*": 9, "C*": 10}, "sunlight_absorbed_by_an_opaque_piece_percent": 39, "daylight_through_a_10_nm_film_percent": 35, "width_of_hyperbolic_range_eV": 0.0, "absorption_of_a_small_sphere_in_water_um2_per_um3": {"400 to 700 nm": 22, "700 to 1350 nm": 5.0}, "mean_interband_ε2_from_800_to_2500_nm": 47}, "structure": {"cell": {"a": 7.096, "b": 4.502, "c": 7.617}, "sites": [["Sm", "4c", 0.0198, 0.25, 0.1981], ["Pd", "4c", 0.2889, 0.25, 0.9059], ["Ga", "4c", 0.1754, 0.25, 0.5779]], "relaxed_in": "r²SCAN", "starting_structure": "a calculated one from the Materials Project"}, "ground_state": {"method": "r²SCAN", "program": "our DFT code", "energy_above_hull_meV_per_atom": 0, "magnetic_order_without_4f_moments": "none"}, "notes_on_the_results": {"notes": ["The free electrons' plasma energy is 3.46 eV (3.6 along a, 3.8 along b and 2.9 along c). The plasmon is given for light polarised along b, where the crystal conducts best. That polarisation's ε₁ first rises through zero at 2.34 eV, but with an ε₂ of 6.7 that is too damped to count as a plasmon. The lowest zero that is sharp, or has little loss, is the plasmon at 13.25 eV.", "Up to 8 eV, the mean ε₂ of the transitions between bands has a local peak of 4.8 at 7.2 eV. For light polarised along b, the ε₂ of the transitions between bands is already over 1 at 0.3 eV, the lowest energy that is looked at, so no onset is given. A clear window, in which it stays under 1 just above the plasmon, is looked for only where the plasmon lies under 5 eV.", "At 633 nm, depending on the polarisation, it reflects 61% along a, 60% along b and 54% along c, a contrast of 7 points.", "The absorption of a small sphere of it in water has no strong, clear peak between 0.5 and 5 eV, but rises to 69 μm² per μm³ by 5 eV. The sphere's plasmon needs ε₁ near −3.5 and a small ε₂.", "From 3.48 eV to 4.39 eV, ε₁ is negative for one polarisation and positive for another, and that is the widest of several such stretches. But to count as hyperbolic it has to be larger in size than ε₂ in both, and no such range is 0.05 eV wide. Within that stretch it comes nearest at 3.72 eV, where ε is 0.00 + 10i along a, 2.0 + 10i along b and −1.8 + 9.6i along c.", "The remaining notes are on the crystal's structure and ground state.", "Learned potentials relaxed some other structures of this formula and put them higher, and DFT didn't calculate them, so one may still be lower."]}, "run_times": {"this_property": ["Our DFT code, r²SCAN single point with independent-particle optics (12 atoms, 240 k-points, 110 empty bands): 38 min on 4 vCPUs (AMD EPYC)."]}}